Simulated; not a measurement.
{"formula": "CaAl2O4", "space_group": "P2_1/c", "property": "point defect", "of": {"defect": "interstitial Al"}, "method": {"name": "r²SCAN supercell at one k-point, searched from several starting structures in PBEsol, corrected for its size, and set against HSE06's band edges", "program": "VASP 6.6.1, with our DFT code for the band edges and the permittivity, and pydefect 0.10.1 for the correction", "known_error": "This sort of defect wasn't checked systematically, but donors' levels deeper than 0.1 eV were 0.4 eV from measured ones on average, and anion vacancies' 0.6 eV; formation energies were 0.5 eV off for Schottky and Frenkel pairs, nearly all in halides, and a like calculation of neutral oxygen vacancies was 0.8 eV off."}, "notes": ["Charges from +3 to +1 were calculated, in a supercell of 112 atoms whose images lie 11.7 Å apart. There, at one mean-value k-point, away from Γ, VASP relaxed eight defect structures with PBEsol, and then, with r²SCAN, the best at each charge that the defect held. A relaxation stops, often at its first step in the second functional, once it is predicted to gain under 4 meV more in the first or 8 meV in the second, and that gain is counted. One that runs out of steps may have up to 50 meV left. The size correction (after Kumagai and Oba) uses a static permittivity of 7.9 to 11.0 by axis.", "The remaining notes are on the crystal's structure and ground state.", "The measured crystal that matches it was made under high pressure, and may be only metastable at normal pressure.", "A real form can lie above another if it is made at high pressure or temperature. DFT can also misrank two forms, as r²SCAN puts rutile above anatase, and hcp Co above bcc.", "The gap in r²SCAN is typically 20 to 30% too narrow, by our tests."], "caution": "Some of these results are doubtful; see the notes after them.", "values": {"host_band_gap_eV": 6.26, "stable_charges": [3, 1], "further_charges_may_be_stable": true, "transition_levels": [{"charges": "+3/+1", "above_valence_band_eV": 4.65, "below_conduction_band_eV": 1.61}], "formation_energy_with_fermi_level_at_valence_band_top_eV": {"+3": -10.41, "+2": -5.62, "+1": -1.1}, "formation_energy_with_fermi_level_in_mid_gap_eV": -1.02, "growth_for_these_energies": {"favours_the_defect": "most", "chemical_potentials_from_elements_at_0_K_eV": {"Al": 0.0}, "in_equilibrium_with": ["elemental Al"]}, "opposite_growth": {"chemical_potentials_from_elements_at_0_K_eV": {"Al": -6.66}, "in_equilibrium_with": ["O₂ gas at 1000 K and 1 bar", "solid Ca₅Al₆O₁₄ from the Materials Project"], "adds_to_formation_energy_eV": 6.66}, "capture_of_a_carrier": {"charge_before": 1, "captures": "hole", "zero_phonon_line_eV": 4.52, "relaxation_energy_eV": 1.89, "mean_phonon_energy_meV": 60, "huang_rhys_factor": 31.2, "classical_barrier_to_nonradiative_capture_eV": 0.92, "emission_peak_if_radiative_eV": 2.63, "emission_width_at_300_K_eV": 0.88}}, "structure": {"cell": {"a": 7.937, "b": 8.604, "c": 10.274, "beta": 94.99}, "sites": [["Ca", "4e", 0.0008, 0.2141, 0.128], ["Ca", "4e", 0.4653, 0.2413, 0.1461], ["Al", "4e", 0.1787, 0.5559, 0.1388], ["Al", "4e", 0.2255, 0.0591, 0.3682], ["Al", "4e", 0.2934, 0.6081, 0.6162], ["Al", "4e", 0.304, 0.0976, 0.8901], ["O", "4e", 0.0212, 0.5156, 0.8301], ["O", "4e", 0.151, 0.7424, 0.0726], ["O", "4e", 0.2147, 0.0654, 0.0393], ["O", "4e", 0.23, 0.2442, 0.2921], ["O", "4e", 0.2712, 0.0777, 0.5376], ["O", "4e", 0.2844, 0.5752, 0.2974], ["O", "4e", 0.3495, 0.5665, 0.7824], ["O", "4e", 0.4886, 0.6578, 0.5612]], "relaxed_in": "r²SCAN", "starting_structure": "a measured one from the Crystallography Open Database"}, "ground_state": {"method": "r²SCAN", "program": "our DFT code", "energy_above_hull_meV_per_atom": 10, "magnetic_order": "none"}, "notes_on_the_results": {"notes": ["Aligned by the mean electrostatic potential, HSE06's valence-band top lies 0.82 eV below r²SCAN's, and its conduction-band bottom 0.19 eV above r²SCAN's, whose gap is 5.26 eV with the supercell's settings. Unless it is said below, a deep level stays put while those edges move, so its depth changes by that edge's shift.", "The level (+3/+1) takes more than one electron at once (negative U), and there the charge +2 lies 0.13 eV higher.", "At a charge of +3, it has 4 O at 1.77 to 1.85 Å, and one Ca atom has moved 0.9 Å away from it. At a charge of +1, it has 3 O at 1.89 to 2.04 Å, and one Ca atom has moved 0.8 Å away from it.", "At a charge of +1 the defect can capture a hole from the valence-band top, which frees 4.52 eV. The atoms then move, by 6.2 amu^½ Å in mass-weighted distance, and give 1.89 eV to phonons, so the emission peaks at 2.63 eV. Of that relaxation, 0.49 eV is the correction for the cell's size, mostly for the ions' polarisation beyond it. The motion and its forces are only those within the cell. By the forces that set off that motion, the phonons' mean energy is 60 meV, and so the Huang–Rhys factor is 31. That makes the band 0.80 eV wide at half its height in the cold, and 0.88 eV at 300 K. The two states' parabolas cross 0.92 eV up, which is the classical barrier to capture without light. Any error in HSE06's gap passes into these energies. This capture is at the level (+2/+1), 4.52 eV above the valence-band top and 1.74 eV below the conduction-band bottom. That isn't among the levels above, since the state at a charge of +2 misses being stable by 0.13 eV where it comes nearest. In that state, with one unpaired electron and 57% of the atoms' spin on one Al and two O, it has 4 O at 1.84 to 2.00 Å, and one Ca atom has moved 0.8 Å away from it. Stiff modes rule the phonons' mean energy, so the Huang–Rhys factor is a lower bound. The hole is taken from its band's edge, though by this method it first traps itself in this crystal, by 1.37 eV, which would lower the zero-phonon line by as much. In our tests in GaN, this method's emission peaks were 0.15 to 0.9 eV too low.", "No run was made at a negative charge, since the search stops where PBEsol shows no level of the defect's own for more electrons, so such a state isn't ruled out. No search was made for a distortion that traps its electron on the host's atoms, and one so light is taken to stay free.", "No charge more negative than +1 was calculated. The defect may rearrange again to take more carriers, so which of those are stable isn't known.", "These numbers aren't settled, and are only for information. With the Fermi level at the valence-band top, the formation energy came out at 5.09 eV at a charge of 0. Counted from the valence-band top, the runs put the level (+1/0) at 6.19 eV.", "O₂ is taken as no richer than at 1000 K and 1 bar, and all else is at 0 K. With the Fermi level less than 3.47 eV above the valence-band top its energy is below zero, so it would form until it had pushed the Fermi level back.", "The size correction reaches 2.1 eV, so the energy at a charge of +3 is less sure. Each charge's spin was chosen in PBEsol, at a k-point that splits degenerate levels, so a higher one may be the true one. Only its likeliest places were calculated, so a lower one may have been missed. Only the nearest neighbours are listed, so longer bonds may be left out. HSE06 often makes so wide a gap too narrow, by a few tenths of an eV or, in the widest, by over 2 eV, so levels may lie further from one edge or both than is given, and one just inside the true gap may be missed. The edges' error also passes into the formation energies of charged states, and of those with a shallow or localised carrier.", "The remaining notes are on the crystal's structure and ground state.", "The crystal lies 10 meV per atom above another structure of this formula, one from the Materials Project in space group P2_1/m."]}, "run_times": {"this_property": ["Our DFT code, r²SCAN single point (56 atoms, 18 k-points): 10 s on 16 vCPUs (AMD EPYC).", "Our DFT code, HSE06 single point with band energies (56 atoms, 8 k-points, bands at 2 k-points): 3.9 min on 16 vCPUs (AMD EPYC).", "Our DFT code, r²SCAN single point with band energies (56 atoms, 36 k-points, bands at 4 k-points): 15 s on 16 vCPUs (AMD EPYC).", "Our DFT code, r²SCAN DFPT Γ-point phonons, permittivity and Born charges with their ground state (56 atoms, 18 k-points, further k-points of its own for the field's response): 2.3 min on 16 vCPUs (AMD EPYC).", "pydefect, finite-size charge corrections, 13 runs: 2 to 3 s each on 4 vCPUs, summing to 32 s.", "Its runs, timed or not, include those on the perfect crystal, and any on an element, but not those behind its hull of competing phases."]}}